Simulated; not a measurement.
{"formula": "Li2CaHfF8", "space_group": "I-4", "property": "relaxed structure and formation energy", "method": {"name": "r²SCAN", "program": "dft", "known_error": "On oxides and halides in our tests, it missed measured formation enthalpies by 0.07 eV per atom and volumes by 1% on average. Its competing phases and elements may have used any of our builds. Put on one zero, their energies agreed within 0.13 meV per atom in nine of ten, but about one magnetic run in fifty ended in another state."}, "notes": ["A learned potential took the relaxation's first steps, and DFT finished it. No distortion of lower symmetry was looked for, except any that an order of spins or orbitals brings, so the crystal may be unstable against one.", "The values with spin–orbit coupling rest on a further run, with no atom moved. All the others leave it out.", "The hull is built from a list of measured and predicted phases of these elements, in the same method. Most of those were relaxed by a learned potential and then loosely by DFT, which in a few left the potential's cell as it was.", "In our tests the cohesive energies of 22 transition metals missed by 0.4 eV per atom on average, and a compound carries its elements' errors in proportion.", "A label such as Li1 counts that element's sites, in the structure's order.", "The formation energy is relative to bcc Li, fcc Ca, hcp Hf and F₂ molecules.", "Our list of phases has no other structure of this formula, so none was compared.", "The gap of a halide in r²SCAN is typically 25 to 35% too narrow, by our tests."], "structure": {"cell": {"a": 5.089, "c": 10.495}, "sites": [["Li", "2a", 0, 0, 0], ["Li", "2c", 0, 0.5, 0.25], ["Ca", "2b", 0, 0, 0.5], ["Hf", "2d", 0, 0.5, 0.75], ["F", "8g", 0.1468, 0.2874, 0.9112], ["F", "8g", 0.1843, 0.7856, 0.3203]], "relaxed_in": "r²SCAN", "before_relaxation": {"source": "a measured one from the Crystallography Open Database", "space_group": "I-4", "cell": {"a": 5.106, "c": 10.525}, "sites": [["Li", "2a", 0, 0, 0], ["Li", "2c", 0, 0.5, 0.25], ["Ca", "2b", 0, 0, 0.5], ["Hf", "2d", 0, 0.5, 0.75], ["F", "8g", 0.1468, 0.2877, 0.9102], ["F", "8g", 0.1868, 0.7886, 0.3204]]}}, "values": {"formation_energy_eV_per_atom": -3.862, "energy_above_hull_meV_per_atom": 0, "cohesive_energy_eV_per_atom": 5.41, "band_gap_eV": 7.81, "gap_is_direct": false, "least_direct_gap_eV": 7.86, "density_g_per_cm3": 4.7, "volume_Å3_per_atom": 11.33, "magnetic_order": "none", "formation_energy_with_spin_orbit_eV_per_atom": -3.86, "band_gap_with_spin_orbit_eV": 7.79, "least_direct_gap_with_spin_orbit_eV": 7.83, "dimensions_of_bonding": 3, "is_polar": false, "nearest_neighbours_Å": {"Li–F": 1.88, "Hf–F": 2.08, "Ca–F": 2.3}, "neighbours": {"Li1": "4 F at 1.89 Å [LiF₄ tetrahedron, angles 104 to 121°]", "Li2": "4 F at 1.88 Å [LiF₄, with angles of 99 and 134°]", "Ca": "8 F (4 at 2.30 and 4 at 2.37 Å) [CaF₈ triangular dodecahedron]", "Hf": "8 F (4 at 2.08 and 4 at 2.14 Å) [HfF₈ triangular dodecahedron]", "F1": "1 Li at 1.89 Å, 1 Hf at 2.14 Å and 1 Ca at 2.30 Å", "F2": "1 Li at 1.88 Å, 1 Hf at 2.08 Å and 1 Ca at 2.37 Å"}, "shortest_distances_of_other_pairs_Å": {"Li–Ca": 3.6, "Li–Hf": 3.6, "Li–Li": 3.65, "Ca–Hf": 3.65}, "lowest_mixture_of_other_formulas": [{"formula": "Li4HfF8", "space_group": "Pnma", "share_of_atoms": 0.542, "formation_energy_eV_per_atom": -3.551, "structure_is_by_analogy": true}, {"formula": "Ca5Hf3F22", "space_group": "P2_12_12", "share_of_atoms": 0.417, "formation_energy_eV_per_atom": -4.193, "structure_is_by_analogy": true}, {"formula": "CaF2", "space_group": "Fm-3m", "share_of_atoms": 0.042, "formation_energy_eV_per_atom": -4.245, "structure_is_from": "the Materials Project"}], "energy_above_that_mixture_meV_per_atom": -14}, "measured": ["Measured at an unlisted temperature: a = 5.106 Å and c = 10.525 Å (Ayala et al., Journal of Physics: Condensed Matter 14, 5485, 2002; COD 1531101). The relaxed volume is 0.9% smaller. In the measured cell, the relaxed fractional coordinates put every atom within 0.02 Å of its measured place.", "Measured: volume 11.43 Å³/atom (diffraction)."], "notes_on_the_results": {"notes": ["Through its 4 F, each Li shares corners with 4 Ca and 4 Hf. Through its 8 F, Ca shares edges with 4 Hf, and corners with 8 Li. Through its 8 F, Hf shares edges with 4 Ca, and corners with 8 Li.", "The relaxed crystal is itself among the listed phases, one from the Materials Project, and the Materials Project or the COD lists a sample in its space group.", "No moments survive from a start with parallel spins.", "The band gap is indirect, from a point near k = (0.1, 0.2, 1) to the zone-boundary point k = (0.5, 0.5, 0). The least direct gap lies at a point near k = (0.19, 0.3, 1). Here k is in the reciprocal axes of the conventional cell."]}, "run_times": {"relaxation_and_ground_state": ["r²SCAN single point, 3 runs (12 atoms): from 5 s (4×4×4 k-mesh) to 16 s (288 k-points) on 4 vCPUs (AMD EPYC), summing to 30 s.", "r²SCAN relaxation (12 atoms, 75 k-points, 4 steps): 7 s on 4 vCPUs (AMD EPYC).", "r²SCAN single point with band energies, 2 runs (12 atoms, 75 k-points): 10 s (bands at 26 k-points) and 11 s (bands at 81 k-points) on 4 vCPUs (AMD EPYC).", "r²SCAN+SOC single point with band energies (12 atoms, 4×4×4 k-mesh, bands at 11 k-points): 8 s on 16 vCPUs (AMD EPYC).", "Together these used 6.0 vCPU-minutes."]}}